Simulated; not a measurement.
{"series": "Wet etching by water, with no further water molecules: Si–OSiH₃, with OH or OSiH₃ on the centre", "what_changes": "the number of OSiH₃ groups on the centre", "about": "These values are gathered from the members' own records, and the series may have further members that aren't given here. A pair of members is compared in the methods that have both. The methods disagree on it if two put it in opposite orders, each by more than any stated margin, and it's otherwise too close to tell if one is within that margin. Signs are counted likewise. A percentage is null where the mean size is within the margin. Agreement between methods doesn't show that they're right.", "quantities": [{"quantity": "the free-energy barrier at 25 °C, in kJ/mol, as the largest rise from the separate reactants, their complex or an intermediate", "methods_and_checks": ["Each cluster is a free molecule, whose name gives the bond that breaks after a dash, or as atoms 1 and 2 of its SMILES, and one step's rate isn't a film's etch rate. The functionals' values are def2-TZVPD single points by PySCF 2.15.1, in SMD water unless another continuum is named, on B3LYP-D4's structures, which a learned potential proposed, and with B3LYP-D4's vibrations. Any CCSD(T) is Psi4 1.11's DLPNO, with MP2's correction to the basis limit and ωB97M-V's solvation. The separate reactants are the cluster alone, and the etchant with its waters, each at 1 mol/L but for water, which is pure. Every method's barrier is along the path whose top is the lowest found by ωB97M-V, though it may start from a minimum beside that path, and every method's highest free energy is on that same path, which needn't be the lowest by the other methods. These calculations missed their check against measurements. ωB97M-V's barriers are 13 kJ/mol (17%) off on average for molecules in water, and order 49 of 53 clearly different pairs rightly, but its differences are about as far off as the measured ones are large. Against films' etch rates it's 27 kJ/mol (30%) off for Si, Ge and their compounds, and 44 (54%) too low for metals' oxides. It orders only 24 of 35 clear pairs of films rightly, and wrongly makes nitride faster than silica in dilute HF, and Ge slower than Si in H₂O₂."], "members": [{"member": "Si(OH)₃–OSiH₃", "note": "Associative.", "ωB97M-V": 143.0, "PBE0-D3(BJ)": 139.4, "r²SCAN-D4": 133.9, "LC-ωPBE-D3(BJ)": 142.9, "CCSD(T)": 152.6, "ωB97M-V in C-PCM": 142.0}, {"member": "Si(OSiH₃)(OH)₂–OSiH₃", "note": "Associative.", "ωB97M-V": 143.2, "PBE0-D3(BJ)": 140.1, "r²SCAN-D4": 133.3, "LC-ωPBE-D3(BJ)": 143.8, "CCSD(T)": 153.2, "ωB97M-V in C-PCM": 141.6}], "agreement": {"margin": 4.0, "all methods": {"on_each_member's_sign": {"agree": 2, "disagree": 0}, "on_each_pair's_order": {"agree": 0, "disagree": 0, "too_close_to_tell": 1}}, "PBE0-D3(BJ) against ωB97M-V": {"on_each_member's_sign": {"agree": 2, "disagree": 0}, "on_each_pair's_order": {"agree": 0, "disagree": 0, "too_close_to_tell": 1}, "mean_difference": -3.35, "mean_absolute_difference_as_percent_of_the_mean_size": 2.3, "mean_absolute_difference_in_changes_between_members_as_percent_of_their_mean_size": null}, "r²SCAN-D4 against ωB97M-V": {"on_each_member's_sign": {"agree": 2, "disagree": 0}, "on_each_pair's_order": {"agree": 0, "disagree": 0, "too_close_to_tell": 1}, "mean_difference": -9.5, "mean_absolute_difference_as_percent_of_the_mean_size": 6.6, "mean_absolute_difference_in_changes_between_members_as_percent_of_their_mean_size": null}, "LC-ωPBE-D3(BJ) against ωB97M-V": {"on_each_member's_sign": {"agree": 2, "disagree": 0}, "on_each_pair's_order": {"agree": 0, "disagree": 0, "too_close_to_tell": 1}, "mean_difference": 0.25, "mean_absolute_difference_as_percent_of_the_mean_size": 0.2, "mean_absolute_difference_in_changes_between_members_as_percent_of_their_mean_size": null}, "CCSD(T) against ωB97M-V": {"on_each_member's_sign": {"agree": 2, "disagree": 0}, "on_each_pair's_order": {"agree": 0, "disagree": 0, "too_close_to_tell": 1}, "mean_difference": 9.8, "mean_absolute_difference_as_percent_of_the_mean_size": 6.8, "mean_absolute_difference_in_changes_between_members_as_percent_of_their_mean_size": null}, "ωB97M-V in C-PCM against ωB97M-V": {"on_each_member's_sign": {"agree": 2, "disagree": 0}, "on_each_pair's_order": {"agree": 0, "disagree": 0, "too_close_to_tell": 1}, "mean_difference": -1.3, "mean_absolute_difference_as_percent_of_the_mean_size": 0.9, "mean_absolute_difference_in_changes_between_members_as_percent_of_their_mean_size": null}}}, {"quantity": "the path's highest free energy above the separate reactants at 25 °C, in kJ/mol", "methods_and_checks": ["Each cluster is a free molecule, whose name gives the bond that breaks after a dash, or as atoms 1 and 2 of its SMILES, and one step's rate isn't a film's etch rate. The functionals' values are def2-TZVPD single points by PySCF 2.15.1, in SMD water unless another continuum is named, on B3LYP-D4's structures, which a learned potential proposed, and with B3LYP-D4's vibrations. Any CCSD(T) is Psi4 1.11's DLPNO, with MP2's correction to the basis limit and ωB97M-V's solvation. The separate reactants are the cluster alone, and the etchant with its waters, each at 1 mol/L but for water, which is pure. Every method's barrier is along the path whose top is the lowest found by ωB97M-V, though it may start from a minimum beside that path, and every method's highest free energy is on that same path, which needn't be the lowest by the other methods. These calculations missed their check against measurements. ωB97M-V's barriers are 13 kJ/mol (17%) off on average for molecules in water, and order 49 of 53 clearly different pairs rightly, but its differences are about as far off as the measured ones are large. Against films' etch rates it's 27 kJ/mol (30%) off for Si, Ge and their compounds, and 44 (54%) too low for metals' oxides. It orders only 24 of 35 clear pairs of films rightly, and wrongly makes nitride faster than silica in dilute HF, and Ge slower than Si in H₂O₂."], "members": [{"member": "Si(OH)₃–OSiH₃", "ωB97M-V": 143.0, "PBE0-D3(BJ)": 139.4, "r²SCAN-D4": 133.9, "LC-ωPBE-D3(BJ)": 142.9, "CCSD(T)": 152.6, "ωB97M-V in C-PCM": 142.0}, {"member": "Si(OSiH₃)(OH)₂–OSiH₃", "ωB97M-V": 143.2, "PBE0-D3(BJ)": 140.1, "r²SCAN-D4": 133.3, "LC-ωPBE-D3(BJ)": 143.8, "CCSD(T)": 153.2, "ωB97M-V in C-PCM": 141.6}], "agreement": {"margin": 4.0, "all methods": {"on_each_member's_sign": {"agree": 2, "disagree": 0}, "on_each_pair's_order": {"agree": 0, "disagree": 0, "too_close_to_tell": 1}}, "PBE0-D3(BJ) against ωB97M-V": {"on_each_member's_sign": {"agree": 2, "disagree": 0}, "on_each_pair's_order": {"agree": 0, "disagree": 0, "too_close_to_tell": 1}, "mean_difference": -3.35, "mean_absolute_difference_as_percent_of_the_mean_size": 2.3, "mean_absolute_difference_in_changes_between_members_as_percent_of_their_mean_size": null}, "r²SCAN-D4 against ωB97M-V": {"on_each_member's_sign": {"agree": 2, "disagree": 0}, "on_each_pair's_order": {"agree": 0, "disagree": 0, "too_close_to_tell": 1}, "mean_difference": -9.5, "mean_absolute_difference_as_percent_of_the_mean_size": 6.6, "mean_absolute_difference_in_changes_between_members_as_percent_of_their_mean_size": null}, "LC-ωPBE-D3(BJ) against ωB97M-V": {"on_each_member's_sign": {"agree": 2, "disagree": 0}, "on_each_pair's_order": {"agree": 0, "disagree": 0, "too_close_to_tell": 1}, "mean_difference": 0.25, "mean_absolute_difference_as_percent_of_the_mean_size": 0.2, "mean_absolute_difference_in_changes_between_members_as_percent_of_their_mean_size": null}, "CCSD(T) against ωB97M-V": {"on_each_member's_sign": {"agree": 2, "disagree": 0}, "on_each_pair's_order": {"agree": 0, "disagree": 0, "too_close_to_tell": 1}, "mean_difference": 9.8, "mean_absolute_difference_as_percent_of_the_mean_size": 6.8, "mean_absolute_difference_in_changes_between_members_as_percent_of_their_mean_size": null}, "ωB97M-V in C-PCM against ωB97M-V": {"on_each_member's_sign": {"agree": 2, "disagree": 0}, "on_each_pair's_order": {"agree": 0, "disagree": 0, "too_close_to_tell": 1}, "mean_difference": -1.3, "mean_absolute_difference_as_percent_of_the_mean_size": 0.9, "mean_absolute_difference_in_changes_between_members_as_percent_of_their_mean_size": null}}}, {"quantity": "the free energy of the whole reaction with the neutral reagent, between separate molecules with no explicit water at 25 °C, in kJ/mol", "methods_and_checks": ["Each cluster is a free molecule, whose name gives the bond that breaks after a dash, or as atoms 1 and 2 of its SMILES, and one step's rate isn't a film's etch rate. The functionals' values are def2-TZVPD single points by PySCF 2.15.1, in SMD water unless another continuum is named, on B3LYP-D4's structures, which a learned potential proposed, and with B3LYP-D4's vibrations. Any CCSD(T) is Psi4 1.11's DLPNO, with MP2's correction to the basis limit and ωB97M-V's solvation. The separate reactants are the cluster alone, and the etchant with its waters, each at 1 mol/L but for water, which is pure.", "Against eight measured equilibria, ωB97M-V's net reactions are 28 kJ/mol (109%) too favourable for the four in which HF replaces a borate's OH, and 6 (47%) off on average for the rest."], "members": [{"member": "Si(OH)₃–OSiH₃", "ωB97M-V": 4.7, "PBE0-D3(BJ)": 5.0, "r²SCAN-D4": 3.9, "LC-ωPBE-D3(BJ)": 6.6, "CCSD(T)": 7.1, "ωB97M-V in C-PCM": 5.4}, {"member": "Si(OSiH₃)(OH)₂–OSiH₃", "ωB97M-V": 6.2, "PBE0-D3(BJ)": 7.0, "r²SCAN-D4": 5.2, "LC-ωPBE-D3(BJ)": 8.9, "CCSD(T)": 8.4, "ωB97M-V in C-PCM": 6.6}], "agreement": {"margin": 4.0, "all methods": {"on_each_member's_sign": {"agree": 1, "disagree": 0, "too_close_to_tell": 1}, "on_each_pair's_order": {"agree": 0, "disagree": 0, "too_close_to_tell": 1}}, "PBE0-D3(BJ) against ωB97M-V": {"on_each_member's_sign": {"agree": 2, "disagree": 0}, "on_each_pair's_order": {"agree": 0, "disagree": 0, "too_close_to_tell": 1}, "mean_difference": 0.55, "mean_absolute_difference_as_percent_of_the_mean_size": 10.1, "mean_absolute_difference_in_changes_between_members_as_percent_of_their_mean_size": null}, "r²SCAN-D4 against ωB97M-V": {"on_each_member's_sign": {"agree": 1, "disagree": 0, "too_close_to_tell": 1}, "on_each_pair's_order": {"agree": 0, "disagree": 0, "too_close_to_tell": 1}, "mean_difference": -0.9, "mean_absolute_difference_as_percent_of_the_mean_size": 16.5, "mean_absolute_difference_in_changes_between_members_as_percent_of_their_mean_size": null}, "LC-ωPBE-D3(BJ) against ωB97M-V": {"on_each_member's_sign": {"agree": 2, "disagree": 0}, "on_each_pair's_order": {"agree": 0, "disagree": 0, "too_close_to_tell": 1}, "mean_difference": 2.3, "mean_absolute_difference_as_percent_of_the_mean_size": 42.2, "mean_absolute_difference_in_changes_between_members_as_percent_of_their_mean_size": null}, "CCSD(T) against ωB97M-V": {"on_each_member's_sign": {"agree": 2, "disagree": 0}, "on_each_pair's_order": {"agree": 0, "disagree": 0, "too_close_to_tell": 1}, "mean_difference": 2.3, "mean_absolute_difference_as_percent_of_the_mean_size": 42.2, "mean_absolute_difference_in_changes_between_members_as_percent_of_their_mean_size": null}, "ωB97M-V in C-PCM against ωB97M-V": {"on_each_member's_sign": {"agree": 2, "disagree": 0}, "on_each_pair's_order": {"agree": 0, "disagree": 0, "too_close_to_tell": 1}, "mean_difference": 0.55, "mean_absolute_difference_as_percent_of_the_mean_size": 10.1, "mean_absolute_difference_in_changes_between_members_as_percent_of_their_mean_size": null}}}]}